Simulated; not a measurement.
{"formula": "LuPO4", "space_group": "I4_1/amd", "property": "relaxed structure and ground state", "method": {"name": "BEEF-vdW", "program": "VASP 6.6.1", "in_general": "The crystal is relaxed with density functional theory in VASP, a plane-wave PAW code, using BEEF-vdW, a nonlocal van der Waals functional that was trained on molecules, solids and surfaces, with spin. DFT starts from a learned potential's guess (PET-MAD or PET-OMat) where that lies near the starting structure, and from the starting structure too where the guess goes far. A few collinear magnetic orders are tried wherever a moment survives, and the relaxation keeps the starting symmetry unless such an order lowers it. All this is at 0 K, for perfectly ordered crystals, without zero-point energy, spin–orbit coupling or a Hubbard U. VASP gives the energies, forces and stresses, and our own optimiser moves the atoms and the cell, with the stress corrected for the finite cutoff."}, "values": {"volume_Å3_per_atom": 11.93, "density_g_per_cm3": 6.26, "formation_energy_eV_per_atom": -2.984, "band_gap_eV": 6.0, "least_direct_gap_eV": 6.0, "magnetic_order": "none"}, "structure": {"origin_choice": 2, "cell": {"a": 6.899, "c": 6.017}, "sites": [["Lu", "4a", 0, 0.75, 0.125], ["P", "4b", 0, 0.25, 0.375], ["O", "16h", 0, 0.075, 0.2133]], "relaxed_in": "BEEF-vdW", "starting_structure": "a measured one from the Crystallography Open Database", "before_relaxation": {"space_group": "I4_1/amd", "origin_choice": 2, "cell": {"a": 6.79, "c": 5.956}, "sites": [["Lu", "4a", 0, 0.75, 0.125], ["P", "4b", 0, 0.25, 0.375], ["O", "16h", 0, 0.0723, 0.2163]]}}, "measured": ["Measured at 298 K: a = 6.790 Å and c = 5.956 Å (Patwe et al., American Mineralogist, 2009; COD 9013507). The relaxed volume is 4.3% larger. In the measured cell, the relaxed fractional coordinates put every atom within 0.03 Å of its measured place."], "notes_on_the_results": {"notes": ["Relaxed LuPO₄: space group I4_1/amd, 12 atoms in the primitive cell, 11.93 Å³ per atom, 6.26 g/cm³", "Neighbours: Lu has 8 O (4 at 2.30 and 4 at 2.37 Å) [distorted LuO₈ triangular dodecahedron]. P has 4 O at 1.55 Å. O has 1 P at 1.55 Å and 2 Lu at 2.30 and 2.37 Å. The shortest Lu–Lu distance is 3.76 Å.", "Formation energy: −2.984 eV per atom, from hcp Lu (space group P6_3/mmc), black P (space group Cmce; measured enthalpies usually start from red P or else from white P, which lies higher) and O₂ molecules.", "Magnetism: no moments survive from a start with parallel spins.", "Band gap (BEEF-vdW): 6.00 eV, direct, at Γ."]}, "run_times": {"this_calculation": ["VASP, BEEF-vdW single point, 2 runs (12 atoms): 75 s (144 k-points) and 84 s (32 k-points, spin-polarised, light settings) on 16 vCPUs (AMD EPYC).", "The learned potential PET-OMat, finite-difference Hessian to precondition DFT's relaxation (12 atoms): 9 s on 4 vCPUs (Intel Xeon).", "VASP, BEEF-vdW relaxation (12 atoms, 32 k-points, 4 steps): 2.5 min on 16 vCPUs (AMD EPYC).", "VASP, BEEF-vdW single point with band energies (12 atoms, 4×4×4 k-mesh, bands at 78 k-points): 4.2 min on 16 vCPUs (AMD EPYC).", "Together these used 2.5 vCPU-hours."]}}